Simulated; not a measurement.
{"formula": "TiN", "space_group": "Fm-3m", "property": "a first look at the phonon spectrum and its stability", "method": {"name": "harmonic phonons in a learned potential, starting from the crystal as relaxed in r²SCAN", "program": "the learned potential PET-OMAD", "settings": {"potential": "PET-OMAD"}, "run_in": "PET-OMAD", "by_quantity": ["standard entropy: PET-OMAD, harmonic, on a structure that the potential relaxed and DFT didn't, at 298 K", "heat capacity: PET-OMAD, harmonic, at constant volume, on a structure that the potential relaxed and DFT didn't, at 298 K", "highest phonon at Γ without LO–TO splitting: PET-OMAD, harmonic, on a structure that the potential relaxed and DFT didn't"], "in_general": "The potential, and not DFT, relaxes the crystal. Force constants come from moving each atom in a supercell. A potential has no electric fields or spins, so the LO–TO splitting is missing. In PET-MAD, 14 of 217 non-magnetic crystals known at room temperature have imaginary modes, and nine in ten of the stable ones' entropies lie within 8% of measured ones (CRC Handbook; Robie and Hemingway, 1995). The potential gives the forces, and no DFT is run. Our own scripts relax the crystal, and find the force constants and frequencies at the calculated wavevectors. phonopy interpolates, and the scripts sum over its modes."}, "notes": ["Dispersion: every mode's frequency in cm⁻¹ along three lines from Γ, in the reciprocal axes of the conventional cell, up to the wave that doubles the primitive cell. A point with * is interpolated."], "structure": {"cell": {"a": 4.232}, "sites": [["Ti", "4a", 0, 0, 0], ["N", "4b", 0.5, 0.5, 0.5]], "relaxed_in": "r²SCAN", "starting_structure": "a measured one from the Crystallography Open Database"}, "values": {"has_no_imaginary_phonon_by_a_learned_potential": true, "lowest_optical_phonon_at_Γ_(negative_if_imaginary)_by_a_learned_potential_in_cm⁻¹": 534, "highest_phonon_at_Γ_without_the_LO_shift_by_a_learned_potential_in_cm⁻¹": 534, "lowest_phonon_among_the_waves_that_double_the_cell_(negative_if_imaginary)_by_a_learned_potential_in_cm⁻¹": 226, "most_imaginary_phonon_(negative_or_0_if_there_is_none)_by_a_learned_potential_in_cm⁻¹": 0, "top_of_the_phonon_spectrum_by_a_learned_potential_in_cm⁻¹": 624, "mean_phonon_frequency_by_a_learned_potential_in_cm⁻¹": 396, "ratio_of_the_lowest_phonon_gap's_upper_edge_to_its_lower_(1_if_there_is_no_gap)_by_a_learned_potential": 1.83, "zero-point_energy_by_a_learned_potential_in_meV_per_atom": 73.6, "vibrational_entropy_at_298_K_by_a_learned_potential_in_J/(K·mol_of_atoms)": 15.4, "harmonic_heat_capacity_at_298_K_by_a_learned_potential_in_J/(K·mol_of_atoms)": 18.2}, "notes_on_the_results": {"notes": ["Harmonic phonons in the learned potential PET-OMAD, which learned PBEsol, from moving each atom in a supercell at least 14 Å across. The potential itself relaxed the crystal, to 9.28 Å³ per atom, and every value here is for that structure, which DFT didn't relax.", "Stability: no mode is imaginary at the wavevectors that were calculated, and the interpolation finds none between them, though it can miss a weak instability to a uniform strain.", "At Γ the optical modes are at 534 (×3) cm⁻¹. The whole spectrum's top is 624 cm⁻¹.", "On the zone's boundary, where a wave doubles the cell, the lowest mode at each point is 226 cm⁻¹ at L and 255 cm⁻¹ at X. The softest has 100% of its kinetic energy on Ti, and moves the atoms mostly across the wavevector. Ti moves furthest.", "Branches, with each element's share of their kinetic energy: 3 from 0 to 291 cm⁻¹ (95% Ti); 3 from 531 to 624 cm⁻¹ (95% N). The gap between them is 240 cm⁻¹ wide, and the frequency of its upper edge is 1.83 times that of its lower edge.", "The mean frequency is 396 cm⁻¹. By element it is 244 for Ti and 547 for N. At 298 K the root-mean-square displacement along one axis is 0.059 Å for Ti and 0.057 Å for N.", "The zero-point energy is 73.6 meV per atom, and the vibrational free energy, with it, is 55 meV per atom at 298 K, −18 at 600 K and −170 at 1000 K. At 298 K the entropy is 15.4 and the heat capacity at constant volume 18.2 J/(K·mol of atoms), which is 73% of 3R. These leave out anharmonicity, thermal expansion and any part of the electrons or spins.", "Along (ζ, 0, 0), ζ = 0: 0 (×3), 534 (×3); ζ = 1/4*: 98 (×2), 175, 533 (×2), 574; ζ = 1/2: 182 (×2), 236, 533 (×2), 568; ζ = 3/4*: 238, 242 (×2), 542 (×2), 577; ζ = 1: 255 (×2), 274, 544 (×2), 575.", "Along (ζ, ζ, 0), ζ = 0: as above; ζ = 1/4: 134, 153, 231, 532, 554, 584; ζ = 1/2: 201, 235, 251, 542, 551, 597; ζ = 3/4: 227, 234, 270, 556, 567, 577; ζ = 1: 255 (×2), 274, 544 (×2), 575.", "Along (ζ, ζ, ζ), ζ = 0: as above; ζ = 1/8*: 100 (×2), 149, 543 (×2), 561; ζ = 1/4*: 175 (×2), 267, 553 (×2), 590; ζ = 3/8*: 215 (×2), 285, 559 (×2), 611; ζ = 1/2: 226 (×2), 260, 564 (×2), 624."]}, "run_times": {"this_calculation": ["The learned potential PET-OMAD, relaxation, and finite-displacement phonons in a supercell (256 atoms, 12 displacements): 14 s on 4 vCPUs (AMD EPYC).", "phonopy, phonon spectrum and thermal properties from given force constants (2 atoms): 2 s on 4 vCPUs (Intel Xeon).", "phonopy, phonon dispersion from given force constants (2 atoms): 1 s on 4 vCPUs (Intel Xeon).", "Together these used 68 vCPU-seconds."]}}